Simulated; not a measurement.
{"material": "amorphous Si₀.₉Ba₀.₁O₁.₃₈N₀.₃₅ on GaN", "family": "amorphous insulators on GaN and silicon carbide", "design": {"channel": "GaN", "host": "Si", "guest": "Ba", "share": 0.1, "nitrogen": 0.2}, "what": "one periodic stack of amorphous Si₀.₉Ba₀.₁O₁.₃₈N₀.₃₅ and GaN(0001), with two interfaces", "formula": "Ba5Ga120H18N138O71Si42", "method": "Quenched from the melt with the learned potential PET-MAD, and partly relaxed in r²SCAN with the channel's inner planes held. The barriers use this stack's line-up, HSE06 edges for the channel, and dielectric-dependent PBE0 edges for the vibrating glass. The channel is two mirrored halves, whose backs are capped with hydrogen and face each other across a gap.", "check_against_measurements": {"summary": "Barriers for holes were compared with 18 photoemission values from three groups, mostly of simple oxides on GaN. A change of insulator within one group's values was 0.63 eV off, against 1.03 eV for predicting no change, but among the metal oxides alone it was hardly better than predicting no change. Barriers for electrons failed the same check (1.6 eV off, no better than no change), and oxynitrides, the interface's own dipole and the other properties are unchecked.", "properties": {"barrier for holes": {"bar": "missed, with an error in a change of 0.63 eV, where 0.5 was allowed and predicting no change gives 1.03", "least_change_taken_as_resolved": "0.65 eV"}}, "failed": {"barrier for electrons": "an error in a change of 1.63 eV, against a bar of 0.50 and 1.60 for predicting no change"}}, "known_limit": "Against 12 measured cases on GaN and SiC, ten of this method's conduction edges were within about 0.8 eV, as often high as low. MgO's was about 3 eV too low, and that of an oxide of Al and Ti 1.5 eV too high. So a change in the barrier for electrons between insulators was no better than predicting none.", "caveats": ["By our own rule, a cell is partly crystallised if its cations' strongest Bragg peak is over half a perfect crystal's. Glassy ones have 0.15 to 0.4 of it, and some lie between.", "The hybrid's gaps of these glasses can miss those of real films by about 2 eV either way. Silica's is 9.9 eV against a measured 8.9 (Afanas'ev and Stesmans, 2000), and MgO's barriers on GaN are 2.3 eV for holes and 0.1 for electrons, against a measured 1.2 and 2.8 (Supardan and colleagues, 2019)."], "against_photoemission": "This very pair wasn't compared. In the check's SiO₂ on GaN, the barrier for holes is within 0.1 eV of the median of 2 series of measurements (whose values span 1.2 eV). Nitrogen moves the valence edge, and this design may miss by another amount.", "quench_ps": 13.8, "partly_crystallised": false, "strongest_bragg_peak_of_the_cations": 0.336, "barriers_ev": {"electrons": 3.523, "holes": 0.449}, "r2scan_gap_at_one_k_point_ev": 0.091, "largest_force_left_ev_angstrom": 0.078, "structure_from_learned_potential": {"lattice_angstrom": [[9.567, 5.524, 0.0], [-9.567, 5.524, 0.0], [0.0, 0.0, 48.482]], "sites_fractional": [["Ga", 0.0083, 0.5005, 0.5762], ["Ga", 0.1716, 0.8411, 0.571], ["Ga", 0.0067, 0.0029, 0.5793], ["Ga", 0.1592, 0.328, 0.5827], ["Ga", 0.322, 0.6547, 0.5764], ["Ga", 0.3393, 0.1731, 0.5789], ["Ga", 0.5039, 0.5003, 0.5787], ["Ga", 0.666, 0.8307, 0.5811], ["Ga", 0.5093, 0.0115, 0.5822], ["Ga", 0.6765, 0.3383, 0.5792], ["Ga", 0.8383, 0.6695, 0.5803], ["Ga", 0.8359, 0.1669, 0.5779], ["N", 0.1686, 0.6745, 0.5631], ["N", 0.3413, 0.0051, 0.5656], ["N", 0.1695, 0.1682, 0.5656], ["N", 0.3312, 0.4926, 0.5661], ["N", 0.4951, 0.8319, 0.5687], ["N", 0.5082, 0.3355, 0.5656], ["N", 0.672, 0.6692, 0.5661], ["N", 0.8366, 0.9984, 0.5673], ["N", 0.6724, 0.168, 0.5648], ["N", 0.8435, 0.5081, 0.5656], ["N", 0.0024, 0.8372, 0.565], ["N", 0.9996, 0.3294, 0.5646], ["Ga", 0.1667, 0.6665, 0.5231], ["Ga", 0.3372, 0.0032, 0.5247], ["Ga", 0.167, 0.1674, 0.5257], ["Ga", 0.3326, 0.4972, 0.5255], ["Ga", 0.5001, 0.8344, 0.5265], ["Ga", 0.5016, 0.3338, 0.5255], ["Ga", 0.6674, 0.6673, 0.5258], ["Ga", 0.8338, 0.9998, 0.5259], ["Ga", 0.6675, 0.1671, 0.5252], ["Ga", 0.8341, 0.5011, 0.5253], ["Ga", 0.998, 0.8336, 0.5244], ["Ga", 0.0003, 0.3318, 0.5248], ["N", 0.0, 0.5, 0.512], ["N", 0.1667, 0.8333, 0.512], ["N", 0.0, 0.0, 0.512], ["N", 0.1667, 0.3333, 0.512], ["N", 0.3333, 0.6667, 0.512], ["N", 0.3333, 0.1667, 0.512], ["N", 0.5, 0.5, 0.512], ["N", 0.6667, 0.8333, 0.512], ["N", 0.5, 0.0, 0.512], ["N", 0.6667, 0.3333, 0.512], ["N", 0.8333, 0.6667, 0.512], ["N", 0.8333, 0.1667, 0.512], ["Ga", 0.0, 0.5, 0.4716], ["Ga", 0.1667, 0.8333, 0.4716], ["Ga", 0.0, 0.0, 0.4716], ["Ga", 0.1667, 0.3333, 0.4716], ["Ga", 0.3333, 0.6667, 0.4716], ["Ga", 0.3333, 0.1667, 0.4716], ["Ga", 0.5, 0.5, 0.4716], ["Ga", 0.6667, 0.8333, 0.4716], ["Ga", 0.5, 0.0, 0.4716], ["Ga", 0.6667, 0.3333, 0.4716], ["Ga", 0.8333, 0.6667, 0.4716], ["Ga", 0.8333, 0.1667, 0.4716], ["N", 0.1667, 0.6667, 0.4584], ["N", 0.3333, 1.0, 0.4584], ["N", 0.1667, 0.1667, 0.4584], ["N", 0.3333, 0.5, 0.4584], ["N", 0.5, 0.8333, 0.4584], ["N", 0.5, 0.3333, 0.4584], ["N", 0.6667, 0.6667, 0.4584], ["N", 0.8333, 1.0, 0.4584], ["N", 0.6667, 0.1667, 0.4584], ["N", 0.8333, 0.5, 0.4584], ["N", 0.0, 0.8333, 0.4584], ["N", 1.0, 0.3333, 0.4584], ["Ga", 0.1667, 0.6667, 0.418], ["Ga", 0.3333, 1.0, 0.418], ["Ga", 0.1667, 0.1667, 0.418], ["Ga", 0.3333, 0.5, 0.418], ["Ga", 0.5, 0.8333, 0.418], ["Ga", 0.5, 0.3333, 0.418], ["Ga", 0.6667, 0.6667, 0.418], ["Ga", 0.8333, 1.0, 0.418], ["Ga", 0.6667, 0.1667, 0.418], ["Ga", 0.8333, 0.5, 0.418], ["Ga", 0.0, 0.8333, 0.418], ["Ga", 1.0, 0.3333, 0.418], ["N", 0.0, 0.5, 0.4048], ["N", 0.1667, 0.8333, 0.4048], ["N", 0.0, 0.0, 0.4048], ["N", 0.1667, 0.3333, 0.4048], ["N", 0.3333, 0.6667, 0.4048], ["N", 0.3333, 0.1667, 0.4048], ["N", 0.5, 0.5, 0.4048], ["N", 0.6667, 0.8333, 0.4048], ["N", 0.5, 0.0, 0.4048], ["N", 0.6667, 0.3333, 0.4048], ["N", 0.8333, 0.6667, 0.4048], ["N", 0.8333, 0.1667, 0.4048], ["Ga", 0.0, 0.5, 0.3644], ["Ga", 0.1667, 0.8333, 0.3644], ["Ga", 0.0, 0.0, 0.3644], ["Ga", 0.1667, 0.3333, 0.3644], ["Ga", 0.3333, 0.6667, 0.3644], ["Ga", 0.3333, 0.1667, 0.3644], ["Ga", 0.5, 0.5, 0.3644], ["Ga", 0.6667, 0.8333, 0.3644], ["Ga", 0.5, 0.0, 0.3644], ["Ga", 0.6667, 0.3333, 0.3644], ["Ga", 0.8333, 0.6667, 0.3644], ["Ga", 0.8333, 0.1667, 0.3644], ["N", 0.1667, 0.6667, 0.3512], ["N", 0.3333, 1.0, 0.3512], ["N", 0.1667, 0.1667, 0.3512], ["N", 0.3333, 0.5, 0.3512], ["N", 0.5, 0.8333, 0.3512], ["N", 0.5, 0.3333, 0.3512], ["N", 0.6667, 0.6667, 0.3512], ["N", 0.8333, 1.0, 0.3512], ["N", 0.6667, 0.1667, 0.3512], ["N", 0.8333, 0.5, 0.3512], ["N", 0.0, 0.8333, 0.3512], ["N", 1.0, 0.3333, 0.3512], ["H", 0.3333, 1.0, 0.3302], ["H", 0.1667, 0.1667, 0.3302], ["H", 0.3333, 0.5, 0.3302], ["H", 0.5, 0.8333, 0.3302], ["H", 0.6667, 0.6667, 0.3302], ["H", 0.6667, 0.1667, 0.3302], ["H", 0.8333, 0.5, 0.3302], ["H", 0.0, 0.8333, 0.3302], ["H", 1.0, 0.3333, 0.3302], ["Ga", 0.007, 0.501, 0.9978], ["Ga", 0.1683, 0.84, 0.9983], ["Ga", 0.9914, 0.9849, 0.0036], ["Ga", 0.158, 0.3188, 0.998], ["Ga", 0.3441, 0.6694, 0.0018], ["Ga", 0.3575, 0.1744, 0.9964], ["Ga", 0.4925, 0.4935, 0.0023], ["Ga", 0.651, 0.8229, 0.9992], ["Ga", 0.5117, 0.0074, 0.0008], ["Ga", 0.6565, 0.3338, 0.9996], ["Ga", 0.8347, 0.6774, 0.0031], ["Ga", 0.8269, 0.1638, 0.0057], ["N", 0.1726, 0.6716, 0.0109], ["N", 0.3395, 0.0011, 0.0115], ["N", 0.1661, 0.1568, 0.0112], ["N", 0.3222, 0.4914, 0.0125], ["N", 0.4996, 0.8371, 0.0155], ["N", 0.4968, 0.3392, 0.0171], ["N", 0.6599, 0.6629, 0.0136], ["N", 0.8248, 0.9938, 0.0122], ["N", 0.6701, 0.1759, 0.0153], ["N", 0.835, 0.5029, 0.0094], ["N", 0.0067, 0.8298, 0.017], ["N", 0.9977, 0.3305, 0.0129], ["Ga", 0.1676, 0.6686, 0.0526], ["Ga", 0.3338, 0.0008, 0.0524], ["Ga", 0.169, 0.1665, 0.0524], ["Ga", 0.3316, 0.4983, 0.0535], ["Ga", 0.5001, 0.8342, 0.0547], ["Ga", 0.4989, 0.3333, 0.0553], ["Ga", 0.6652, 0.6658, 0.0541], ["Ga", 0.8318, 0.9982, 0.0542], ["Ga", 0.6656, 0.1677, 0.0549], ["Ga", 0.8332, 0.4993, 0.0525], ["Ga", 0.0019, 0.8329, 0.0556], ["Ga", 0.0015, 0.3345, 0.0537], ["N", 0.0, 0.5, 0.0668], ["N", 0.1667, 0.8333, 0.0668], ["N", 0.0, 0.0, 0.0668], ["N", 0.1667, 0.3333, 0.0668], ["N", 0.3333, 0.6667, 0.0668], ["N", 0.3333, 0.1667, 0.0668], ["N", 0.5, 0.5, 0.0668], ["N", 0.6667, 0.8333, 0.0668], ["N", 0.5, 0.0, 0.0668], ["N", 0.6667, 0.3333, 0.0668], ["N", 0.8333, 0.6667, 0.0668], ["N", 0.8333, 0.1667, 0.0668], ["Ga", 0.0, 0.5, 0.1071], ["Ga", 0.1667, 0.8333, 0.1071], ["Ga", 0.0, 0.0, 0.1071], ["Ga", 0.1667, 0.3333, 0.1071], ["Ga", 0.3333, 0.6667, 0.1071], ["Ga", 0.3333, 0.1667, 0.1071], ["Ga", 0.5, 0.5, 0.1071], ["Ga", 0.6667, 0.8333, 0.1071], ["Ga", 0.5, 0.0, 0.1071], ["Ga", 0.6667, 0.3333, 0.1071], ["Ga", 0.8333, 0.6667, 0.1071], ["Ga", 0.8333, 0.1667, 0.1071], ["N", 0.1667, 0.6667, 0.1203], ["N", 0.3333, 1.0, 0.1203], ["N", 0.1667, 0.1667, 0.1203], ["N", 0.3333, 0.5, 0.1203], ["N", 0.5, 0.8333, 0.1203], ["N", 0.5, 0.3333, 0.1203], ["N", 0.6667, 0.6667, 0.1203], ["N", 0.8333, 1.0, 0.1203], ["N", 0.6667, 0.1667, 0.1203], ["N", 0.8333, 0.5, 0.1203], ["N", 0.0, 0.8333, 0.1203], ["N", 1.0, 0.3333, 0.1203], ["Ga", 0.1667, 0.6667, 0.1607], ["Ga", 0.3333, 1.0, 0.1607], ["Ga", 0.1667, 0.1667, 0.1607], ["Ga", 0.3333, 0.5, 0.1607], ["Ga", 0.5, 0.8333, 0.1607], ["Ga", 0.5, 0.3333, 0.1607], ["Ga", 0.6667, 0.6667, 0.1607], ["Ga", 0.8333, 1.0, 0.1607], ["Ga", 0.6667, 0.1667, 0.1607], ["Ga", 0.8333, 0.5, 0.1607], ["Ga", 0.0, 0.8333, 0.1607], ["Ga", 1.0, 0.3333, 0.1607], ["N", 0.0, 0.5, 0.1739], ["N", 0.1667, 0.8333, 0.1739], ["N", 0.0, 0.0, 0.1739], ["N", 0.1667, 0.3333, 0.1739], ["N", 0.3333, 0.6667, 0.1739], ["N", 0.3333, 0.1667, 0.1739], ["N", 0.5, 0.5, 0.1739], ["N", 0.6667, 0.8333, 0.1739], ["N", 0.5, 0.0, 0.1739], ["N", 0.6667, 0.3333, 0.1739], ["N", 0.8333, 0.6667, 0.1739], ["N", 0.8333, 0.1667, 0.1739], ["Ga", 0.0, 0.5, 0.2143], ["Ga", 0.1667, 0.8333, 0.2143], ["Ga", 0.0, 0.0, 0.2143], ["Ga", 0.1667, 0.3333, 0.2143], ["Ga", 0.3333, 0.6667, 0.2143], ["Ga", 0.3333, 0.1667, 0.2143], ["Ga", 0.5, 0.5, 0.2143], ["Ga", 0.6667, 0.8333, 0.2143], ["Ga", 0.5, 0.0, 0.2143], ["Ga", 0.6667, 0.3333, 0.2143], ["Ga", 0.8333, 0.6667, 0.2143], ["Ga", 0.8333, 0.1667, 0.2143], ["N", 0.1667, 0.6667, 0.2275], ["N", 0.3333, 1.0, 0.2275], ["N", 0.1667, 0.1667, 0.2275], ["N", 0.3333, 0.5, 0.2275], ["N", 0.5, 0.8333, 0.2275], ["N", 0.5, 0.3333, 0.2275], ["N", 0.6667, 0.6667, 0.2275], ["N", 0.8333, 1.0, 0.2275], ["N", 0.6667, 0.1667, 0.2275], ["N", 0.8333, 0.5, 0.2275], ["N", 0.0, 0.8333, 0.2275], ["N", 1.0, 0.3333, 0.2275], ["H", 0.3333, 1.0, 0.2485], ["H", 0.1667, 0.1667, 0.2485], ["H", 0.3333, 0.5, 0.2485], ["H", 0.5, 0.8333, 0.2485], ["H", 0.6667, 0.6667, 0.2485], ["H", 0.6667, 0.1667, 0.2485], ["H", 0.8333, 0.5, 0.2485], ["H", 0.0, 0.8333, 0.2485], ["H", 1.0, 0.3333, 0.2485], ["Si", 0.1562, 0.068, 0.8854], ["Si", 0.3179, 0.3115, 0.7838], ["N", 0.7021, 0.4472, 0.8398], ["O", 0.0482, 0.8121, 0.6611], ["O", 0.2454, 0.7876, 0.6893], ["O", 0.6722, 0.8528, 0.6177], ["Ba", 0.5213, 0.5801, 0.7129], ["Si", 0.3609, 0.2497, 0.6774], ["O", 0.1781, 0.2709, 0.7672], ["O", 0.4928, 0.6964, 0.9717], ["O", 0.1485, 0.6606, 0.6425], ["O", 0.5169, 0.9884, 0.8645], ["O", 0.0448, 0.9751, 0.6199], ["O", 0.7413, 0.3673, 0.6147], ["Si", 0.1071, 0.4722, 0.8441], ["O", 0.062, 0.5028, 0.9619], ["Si", 0.406, 0.0905, 0.6353], ["Si", 0.128, 0.4332, 0.9427], ["N", 0.531, 0.2453, 0.9711], ["O", 0.3999, 0.9942, 0.9426], ["O", 0.031, 0.5961, 0.7817], ["Si", 0.6166, 0.7204, 0.8931], ["Si", 0.2944, 0.7027, 0.7097], ["O", 0.4608, 0.8052, 0.7162], ["N", 0.1316, 0.8801, 0.9614], ["O", 0.4451, 0.3098, 0.7654], ["N", 0.588, 0.9924, 0.7569], ["O", 0.0672, 0.6583, 0.9115], ["O", 0.5613, 0.935, 0.9161], ["O", 0.2641, 0.1151, 0.8598], ["O", 0.2988, 0.2459, 0.8165], ["N", 0.156, 0.2061, 0.9037], ["O", 0.7068, 0.8378, 0.7323], ["N", 0.1008, 0.2345, 0.6195], ["Si", 0.0514, 0.2689, 0.8903], ["O", 0.0985, 0.8373, 0.7551], ["Si", 0.7031, 0.2246, 0.6311], ["O", 0.6621, 0.9407, 0.6672], ["O", 0.2729, 0.5542, 0.7014], ["O", 0.6415, 0.6249, 0.8707], ["Si", 0.9756, 0.2396, 0.6398], ["O", 0.4412, 0.1711, 0.6648], ["Si", 0.9749, 0.8615, 0.9506], ["O", 0.6052, 0.2483, 0.7382], ["Si", 0.1485, 0.7175, 0.7643], ["O", 0.2448, 0.0696, 0.7856], ["O", 0.4047, 0.4725, 0.7961], ["O", 0.8633, 0.7336, 0.8378], ["Si", 0.619, 0.9143, 0.7277], ["O", 0.5621, 0.6348, 0.9217], ["O", 0.107, 0.8019, 0.8635], ["O", 0.8934, 0.7376, 0.9289], ["O", 0.8453, 0.8611, 0.6562], ["N", 0.5786, 0.6681, 0.6629], ["Si", 0.1876, 0.7993, 0.6595], ["O", 0.7507, 0.8731, 0.7986], ["O", 0.9369, 0.4066, 0.8391], ["Si", 0.445, 0.2282, 0.7361], ["Si", 0.4707, 0.8726, 0.8884], ["Si", 0.6434, 0.8514, 0.8215], ["O", 0.8096, 0.4643, 0.9285], ["O", 0.102, 0.9471, 0.8225], ["Si", 0.7697, 0.3467, 0.8496], ["N", 0.1268, 0.2955, 0.9591], ["N", 0.9932, 0.9646, 0.871], ["Si", 0.8457, 0.9771, 0.8747], ["Si", 0.4619, 0.8699, 0.7776], ["O", 0.2963, 0.545, 0.9366], ["Si", 0.255, 0.9677, 0.7638], ["Si", 0.462, 0.5372, 0.6442], ["Si", 0.6832, 0.8251, 0.6502], ["O", 0.2279, 0.5296, 0.8205], ["O", 0.1222, 0.3501, 0.8614], ["Ba", 0.7797, 0.4323, 0.7826], ["O", 0.7489, 0.3144, 0.8825], ["Si", 0.4515, 0.5847, 0.9464], ["O", 0.2999, 0.9247, 0.6409], ["Si", 0.6881, 0.158, 0.741], ["Si", 0.4695, 0.3028, 0.9455], ["Si", 0.1717, 0.1382, 0.6317], ["Si", 0.2593, 0.0011, 0.9401], ["Si", 0.2623, 0.0834, 0.8211], ["O", 0.9175, 0.1493, 0.6683], ["N", 0.5426, 0.0969, 0.6178], ["O", 0.0459, 0.4001, 0.6508], ["N", 0.394, 0.288, 0.7106], ["Si", 0.157, 0.7192, 0.8835], ["N", 0.427, 0.7077, 0.7772], ["O", 0.6788, 0.194, 0.9297], ["O", 0.0061, 0.0205, 0.9439], ["N", 0.5327, 0.3268, 0.9135], ["Si", 0.9466, 0.827, 0.6388], ["O", 0.8387, 0.1944, 0.6178], ["Ba", 0.4118, 0.387, 0.8609], ["O", 0.8545, 0.6062, 0.8829], ["O", 0.8796, 0.7028, 0.6169], ["Si", 0.7623, 0.5968, 0.8564], ["O", 0.833, 0.2651, 0.7557], ["O", 0.1953, 0.1488, 0.6652], ["O", 0.7566, 0.8658, 0.899], ["O", 0.6819, 0.1985, 0.8323], ["O", 0.4901, 0.7397, 0.8814], ["O", 0.8962, 0.1366, 0.8844], ["O", 0.7331, 0.9304, 0.8496], ["O", 0.194, 0.9852, 0.9091], ["Si", 0.5658, 0.0403, 0.9398], ["O", 0.5107, 0.6945, 0.8279], ["Si", 0.013, 0.8565, 0.8483], ["Si", 0.3862, 0.6044, 0.8038], ["O", 0.4046, 0.3987, 0.6633], ["Si", 0.7487, 0.1022, 0.6776], ["N", 0.7246, 0.2258, 0.6645], ["O", 0.1881, 0.663, 0.7365], ["O", 0.151, 0.5164, 0.6022], ["O", 0.3447, 0.0584, 0.7384], ["N", 0.2897, 0.168, 0.9503], ["Si", 0.9046, 0.6129, 0.914], ["Ba", 0.0762, 0.346, 0.7254], ["Ba", 0.9285, 0.9584, 0.7651], ["O", 0.8603, 0.8192, 0.9756], ["O", 0.5093, 0.5057, 0.6152], ["O", 0.3109, 0.819, 0.895], ["N", 0.3185, 0.1565, 0.617], ["O", 0.6107, 0.0051, 0.9693], ["O", 0.4041, 0.0679, 0.8246], ["N", 0.3032, 0.8592, 0.7782], ["N", 0.7161, 0.0801, 0.7127], ["Si", 0.1446, 0.1782, 0.9396], ["O", 0.3264, 0.5603, 0.6391], ["O", 0.5495, 0.9393, 0.813], ["Si", 0.1724, 0.5333, 0.6357], ["Si", 0.6842, 0.3237, 0.9125], ["Si", 0.5345, 0.0528, 0.834], ["O", 0.0498, 0.3762, 0.9129], ["O", 0.4631, 0.4515, 0.9605], ["O", 0.1555, 0.5966, 0.866]]}, "structure_after_r2scan": {"lattice_angstrom": [[9.567, 5.524, 0.0], [-9.567, 5.524, 0.0], [0.0, 0.0, 48.482]], "sites_fractional": [["Ga", 0.0056, 0.5006, 0.5765], ["Ga", 0.1686, 0.8401, 0.5719], ["Ga", 0.0019, 0.0011, 0.5793], ["Ga", 0.1545, 0.3245, 0.5824], ["Ga", 0.3166, 0.6528, 0.5771], ["Ga", 0.3344, 0.1709, 0.5785], ["Ga", 0.499, 0.4988, 0.5785], ["Ga", 0.6607, 0.8281, 0.5814], ["Ga", 0.5045, 0.0086, 0.5816], ["Ga", 0.672, 0.3361, 0.5793], ["Ga", 0.834, 0.6677, 0.5798], ["Ga", 0.8313, 0.1652, 0.5778], ["N", 0.1651, 0.6739, 0.5628], ["N", 0.3377, 0.0037, 0.5652], ["N", 0.1648, 0.166, 0.5651], ["N", 0.3262, 0.4913, 0.5661], ["N", 0.491, 0.8294, 0.5683], ["N", 0.5045, 0.3344, 0.5655], ["N", 0.6677, 0.6675, 0.566], ["N", 0.8317, 0.9964, 0.5672], ["N", 0.6684, 0.1666, 0.5645], ["N", 0.8396, 0.5056, 0.5657], ["N", 0.9995, 0.836, 0.565], ["N", 0.9963, 0.3289, 0.5647], ["Ga", 0.1667, 0.6669, 0.5233], ["Ga", 0.3363, 0.0024, 0.5248], ["Ga", 0.1663, 0.1671, 0.5255], ["Ga", 0.3319, 0.4973, 0.5257], ["Ga", 0.4991, 0.8337, 0.5267], ["Ga", 0.5011, 0.3336, 0.5256], ["Ga", 0.6668, 0.6672, 0.5259], ["Ga", 0.8331, 0.9994, 0.5261], ["Ga", 0.667, 0.1669, 0.5252], ["Ga", 0.8338, 0.5008, 0.5255], ["Ga", 0.9982, 0.8336, 0.5246], ["Ga", 0.0001, 0.3318, 0.5251], ["N", 0.0, 0.5, 0.512], ["N", 0.1667, 0.8333, 0.512], ["N", 0.0, 0.0, 0.512], ["N", 0.1667, 0.3333, 0.512], ["N", 0.3333, 0.6667, 0.512], ["N", 0.3333, 0.1667, 0.512], ["N", 0.5, 0.5, 0.512], ["N", 0.6667, 0.8333, 0.512], ["N", 0.5, 0.0, 0.512], ["N", 0.6667, 0.3333, 0.512], ["N", 0.8333, 0.6667, 0.512], ["N", 0.8333, 0.1667, 0.512], ["Ga", 0.0, 0.5, 0.4716], ["Ga", 0.1667, 0.8333, 0.4716], ["Ga", 0.0, 0.0, 0.4716], ["Ga", 0.1667, 0.3333, 0.4716], ["Ga", 0.3333, 0.6667, 0.4716], ["Ga", 0.3333, 0.1667, 0.4716], ["Ga", 0.5, 0.5, 0.4716], ["Ga", 0.6667, 0.8333, 0.4716], ["Ga", 0.5, 0.0, 0.4716], ["Ga", 0.6667, 0.3333, 0.4716], ["Ga", 0.8333, 0.6667, 0.4716], ["Ga", 0.8333, 0.1667, 0.4716], ["N", 0.1667, 0.6667, 0.4584], ["N", 0.3333, 1.0, 0.4584], ["N", 0.1667, 0.1667, 0.4584], ["N", 0.3333, 0.5, 0.4584], ["N", 0.5, 0.8333, 0.4584], ["N", 0.5, 0.3333, 0.4584], ["N", 0.6667, 0.6667, 0.4584], ["N", 0.8333, 1.0, 0.4584], ["N", 0.6667, 0.1667, 0.4584], ["N", 0.8333, 0.5, 0.4584], ["N", 0.0, 0.8333, 0.4584], ["N", 1.0, 0.3333, 0.4584], ["Ga", 0.1667, 0.6667, 0.418], ["Ga", 0.3333, 1.0, 0.418], ["Ga", 0.1667, 0.1667, 0.418], ["Ga", 0.3333, 0.5, 0.418], ["Ga", 0.5, 0.8333, 0.418], ["Ga", 0.5, 0.3333, 0.418], ["Ga", 0.6667, 0.6667, 0.418], ["Ga", 0.8333, 1.0, 0.418], ["Ga", 0.6667, 0.1667, 0.418], ["Ga", 0.8333, 0.5, 0.418], ["Ga", 0.0, 0.8333, 0.418], ["Ga", 1.0, 0.3333, 0.418], ["N", 0.0, 0.5, 0.4048], ["N", 0.1667, 0.8333, 0.4048], ["N", 0.0, 0.0, 0.4048], ["N", 0.1667, 0.3333, 0.4048], ["N", 0.3333, 0.6667, 0.4048], ["N", 0.3333, 0.1667, 0.4048], ["N", 0.5, 0.5, 0.4048], ["N", 0.6667, 0.8333, 0.4048], ["N", 0.5, 0.0, 0.4048], ["N", 0.6667, 0.3333, 0.4048], ["N", 0.8333, 0.6667, 0.4048], ["N", 0.8333, 0.1667, 0.4048], ["Ga", 0.0, 0.5, 0.3644], ["Ga", 0.1667, 0.8333, 0.3644], ["Ga", 0.0, 0.0, 0.3644], ["Ga", 0.1667, 0.3333, 0.3644], ["Ga", 0.3333, 0.6667, 0.3644], ["Ga", 0.3333, 0.1667, 0.3644], ["Ga", 0.5, 0.5, 0.3644], ["Ga", 0.6667, 0.8333, 0.3644], ["Ga", 0.5, 0.0, 0.3644], ["Ga", 0.6667, 0.3333, 0.3644], ["Ga", 0.8333, 0.6667, 0.3644], ["Ga", 0.8333, 0.1667, 0.3644], ["N", 0.1667, 0.6667, 0.3512], ["N", 0.3333, 1.0, 0.3512], ["N", 0.1667, 0.1667, 0.3512], ["N", 0.3333, 0.5, 0.3512], ["N", 0.5, 0.8333, 0.3512], ["N", 0.5, 0.3333, 0.3512], ["N", 0.6667, 0.6667, 0.3512], ["N", 0.8333, 1.0, 0.3512], ["N", 0.6667, 0.1667, 0.3512], ["N", 0.8333, 0.5, 0.3512], ["N", 0.0, 0.8333, 0.3512], ["N", 1.0, 0.3333, 0.3512], ["H", 0.3333, 1.0, 0.3302], ["H", 0.1667, 0.1667, 0.3302], ["H", 0.3333, 0.5, 0.3302], ["H", 0.5, 0.8333, 0.3302], ["H", 0.6667, 0.6667, 0.3302], ["H", 0.6667, 0.1667, 0.3302], ["H", 0.8333, 0.5, 0.3302], ["H", 0.0, 0.8333, 0.3302], ["H", 1.0, 0.3333, 0.3302], ["Ga", 0.0075, 0.4993, 0.9976], ["Ga", 0.1663, 0.8372, 0.9982], ["Ga", 0.9982, 0.9932, 0.0022], ["Ga", 0.1583, 0.3199, 0.9983], ["Ga", 0.3425, 0.6683, 0.0012], ["Ga", 0.3577, 0.1732, 0.9961], ["Ga", 0.4915, 0.4925, 0.002], ["Ga", 0.6499, 0.8201, 0.9984], ["Ga", 0.5115, 0.0064, 0.0004], ["Ga", 0.6564, 0.3316, 0.9994], ["Ga", 0.8313, 0.672, 0.0024], ["Ga", 0.8251, 0.1612, 0.0039], ["N", 0.1715, 0.6701, 0.0112], ["N", 0.3386, 0.9995, 0.0113], ["N", 0.1698, 0.1602, 0.0116], ["N", 0.3226, 0.4919, 0.0126], ["N", 0.4997, 0.8356, 0.015], ["N", 0.4973, 0.339, 0.0169], ["N", 0.6577, 0.6613, 0.0137], ["N", 0.8265, 0.9916, 0.0108], ["N", 0.6696, 0.1736, 0.0153], ["N", 0.8356, 0.5008, 0.0097], ["N", 0.0033, 0.8325, 0.0156], ["N", 0.9959, 0.328, 0.0127], ["Ga", 0.1676, 0.6682, 0.0526], ["Ga", 0.3339, 0.0007, 0.0524], ["Ga", 0.1692, 0.1668, 0.0525], ["Ga", 0.3317, 0.4984, 0.0534], ["Ga", 0.5, 0.8341, 0.0543], ["Ga", 0.499, 0.3335, 0.0551], ["Ga", 0.6648, 0.6656, 0.0539], ["Ga", 0.832, 0.9979, 0.0536], ["Ga", 0.6661, 0.1677, 0.0547], ["Ga", 0.8333, 0.499, 0.0524], ["Ga", 0.0015, 0.8335, 0.0548], ["Ga", 0.0006, 0.3337, 0.0535], ["N", 0.0, 0.5, 0.0668], ["N", 0.1667, 0.8333, 0.0668], ["N", 0.0, 0.0, 0.0668], ["N", 0.1667, 0.3333, 0.0668], ["N", 0.3333, 0.6667, 0.0668], ["N", 0.3333, 0.1667, 0.0668], ["N", 0.5, 0.5, 0.0668], ["N", 0.6667, 0.8333, 0.0668], ["N", 0.5, 0.0, 0.0668], ["N", 0.6667, 0.3333, 0.0668], ["N", 0.8333, 0.6667, 0.0668], ["N", 0.8333, 0.1667, 0.0668], ["Ga", 0.0, 0.5, 0.1071], ["Ga", 0.1667, 0.8333, 0.1071], ["Ga", 0.0, 0.0, 0.1071], ["Ga", 0.1667, 0.3333, 0.1071], ["Ga", 0.3333, 0.6667, 0.1071], ["Ga", 0.3333, 0.1667, 0.1071], ["Ga", 0.5, 0.5, 0.1071], ["Ga", 0.6667, 0.8333, 0.1071], ["Ga", 0.5, 0.0, 0.1071], ["Ga", 0.6667, 0.3333, 0.1071], ["Ga", 0.8333, 0.6667, 0.1071], ["Ga", 0.8333, 0.1667, 0.1071], ["N", 0.1667, 0.6667, 0.1203], ["N", 0.3333, 1.0, 0.1203], ["N", 0.1667, 0.1667, 0.1203], ["N", 0.3333, 0.5, 0.1203], ["N", 0.5, 0.8333, 0.1203], ["N", 0.5, 0.3333, 0.1203], ["N", 0.6667, 0.6667, 0.1203], ["N", 0.8333, 1.0, 0.1203], ["N", 0.6667, 0.1667, 0.1203], ["N", 0.8333, 0.5, 0.1203], ["N", 0.0, 0.8333, 0.1203], ["N", 1.0, 0.3333, 0.1203], ["Ga", 0.1667, 0.6667, 0.1607], ["Ga", 0.3333, 1.0, 0.1607], ["Ga", 0.1667, 0.1667, 0.1607], ["Ga", 0.3333, 0.5, 0.1607], ["Ga", 0.5, 0.8333, 0.1607], ["Ga", 0.5, 0.3333, 0.1607], ["Ga", 0.6667, 0.6667, 0.1607], ["Ga", 0.8333, 1.0, 0.1607], ["Ga", 0.6667, 0.1667, 0.1607], ["Ga", 0.8333, 0.5, 0.1607], ["Ga", 0.0, 0.8333, 0.1607], ["Ga", 1.0, 0.3333, 0.1607], ["N", 0.0, 0.5, 0.1739], ["N", 0.1667, 0.8333, 0.1739], ["N", 0.0, 0.0, 0.1739], ["N", 0.1667, 0.3333, 0.1739], ["N", 0.3333, 0.6667, 0.1739], ["N", 0.3333, 0.1667, 0.1739], ["N", 0.5, 0.5, 0.1739], ["N", 0.6667, 0.8333, 0.1739], ["N", 0.5, 0.0, 0.1739], ["N", 0.6667, 0.3333, 0.1739], ["N", 0.8333, 0.6667, 0.1739], ["N", 0.8333, 0.1667, 0.1739], ["Ga", 0.0, 0.5, 0.2143], ["Ga", 0.1667, 0.8333, 0.2143], ["Ga", 0.0, 0.0, 0.2143], ["Ga", 0.1667, 0.3333, 0.2143], ["Ga", 0.3333, 0.6667, 0.2143], ["Ga", 0.3333, 0.1667, 0.2143], ["Ga", 0.5, 0.5, 0.2143], ["Ga", 0.6667, 0.8333, 0.2143], ["Ga", 0.5, 0.0, 0.2143], ["Ga", 0.6667, 0.3333, 0.2143], ["Ga", 0.8333, 0.6667, 0.2143], ["Ga", 0.8333, 0.1667, 0.2143], ["N", 0.1667, 0.6667, 0.2275], ["N", 0.3333, 1.0, 0.2275], ["N", 0.1667, 0.1667, 0.2275], ["N", 0.3333, 0.5, 0.2275], ["N", 0.5, 0.8333, 0.2275], ["N", 0.5, 0.3333, 0.2275], ["N", 0.6667, 0.6667, 0.2275], ["N", 0.8333, 1.0, 0.2275], ["N", 0.6667, 0.1667, 0.2275], ["N", 0.8333, 0.5, 0.2275], ["N", 0.0, 0.8333, 0.2275], ["N", 1.0, 0.3333, 0.2275], ["H", 0.3333, 1.0, 0.2485], ["H", 0.1667, 0.1667, 0.2485], ["H", 0.3333, 0.5, 0.2485], ["H", 0.5, 0.8333, 0.2485], ["H", 0.6667, 0.6667, 0.2485], ["H", 0.6667, 0.1667, 0.2485], ["H", 0.8333, 0.5, 0.2485], ["H", 0.0, 0.8333, 0.2485], ["H", 1.0, 0.3333, 0.2485], ["Si", 0.1516, 0.0597, 0.8864], ["Si", 0.3179, 0.2975, 0.7854], ["N", 0.7032, 0.4426, 0.8378], ["O", 0.0367, 0.8096, 0.6605], ["O", 0.2431, 0.8034, 0.6879], ["O", 0.6562, 0.8425, 0.6179], ["Ba", 0.484, 0.5636, 0.7123], ["Si", 0.3476, 0.2365, 0.6768], ["O", 0.1733, 0.2616, 0.771], ["O", 0.486, 0.691, 0.9706], ["O", 0.1337, 0.6491, 0.6451], ["O", 0.5284, 0.9856, 0.865], ["O", 0.0311, 0.9693, 0.6195], ["O", 0.7291, 0.3587, 0.6149], ["Si", 0.1068, 0.4619, 0.8444], ["O", 0.0687, 0.5033, 0.9621], ["Si", 0.391, 0.0785, 0.634], ["Si", 0.1257, 0.4262, 0.9424], ["N", 0.5308, 0.2423, 0.971], ["O", 0.4007, 0.99, 0.9429], ["O", 0.0148, 0.5852, 0.7783], ["Si", 0.6208, 0.7165, 0.8928], ["Si", 0.2763, 0.7097, 0.7091], ["O", 0.4438, 0.8022, 0.7148], ["N", 0.1299, 0.8658, 0.9609], ["O", 0.4447, 0.3079, 0.7643], ["N", 0.57, 0.9783, 0.7567], ["O", 0.069, 0.6433, 0.9098], ["O", 0.5623, 0.9299, 0.9168], ["O", 0.2659, 0.1159, 0.8618], ["O", 0.3139, 0.2539, 0.8199], ["N", 0.1401, 0.1886, 0.9056], ["O", 0.6812, 0.8189, 0.7308], ["N", 0.0891, 0.2268, 0.6184], ["Si", 0.0433, 0.2575, 0.8911], ["O", 0.0829, 0.8498, 0.7601], ["Si", 0.6908, 0.2151, 0.6311], ["O", 0.6469, 0.9312, 0.6678], ["O", 0.24, 0.5535, 0.7034], ["O", 0.6496, 0.6242, 0.8702], ["Si", 0.962, 0.2291, 0.6392], ["O", 0.4228, 0.152, 0.6641], ["Si", 0.9709, 0.844, 0.9504], ["O", 0.5921, 0.2344, 0.7371], ["Si", 0.1318, 0.727, 0.7653], ["O", 0.2639, 0.0911, 0.7883], ["O", 0.4069, 0.4667, 0.7944], ["O", 0.8693, 0.7297, 0.8362], ["Si", 0.6005, 0.9033, 0.7269], ["O", 0.5624, 0.6288, 0.9212], ["O", 0.1109, 0.7974, 0.8633], ["O", 0.9121, 0.7481, 0.9234], ["O", 0.8295, 0.8516, 0.6559], ["N", 0.5628, 0.6575, 0.6632], ["Si", 0.1753, 0.7964, 0.6584], ["O", 0.7386, 0.8594, 0.7954], ["O", 0.9379, 0.3999, 0.8405], ["Si", 0.4348, 0.2197, 0.7353], ["Si", 0.4752, 0.8684, 0.8886], ["Si", 0.6394, 0.8411, 0.8197], ["O", 0.8071, 0.4655, 0.9271], ["O", 0.1148, 0.9486, 0.8232], ["Si", 0.7686, 0.3415, 0.8487], ["N", 0.123, 0.2897, 0.9597], ["N", 0.993, 0.9576, 0.8703], ["Si", 0.8448, 0.9697, 0.8731], ["Si", 0.4431, 0.8586, 0.7778], ["O", 0.2936, 0.5312, 0.9343], ["Si", 0.2465, 0.9744, 0.7668], ["Si", 0.4488, 0.5268, 0.6443], ["Si", 0.6669, 0.8152, 0.6507], ["O", 0.219, 0.5058, 0.8194], ["O", 0.1232, 0.3439, 0.8632], ["Ba", 0.7443, 0.4272, 0.7809], ["O", 0.7388, 0.3085, 0.8816], ["Si", 0.4492, 0.5788, 0.9455], ["O", 0.2786, 0.9099, 0.6362], ["Si", 0.6754, 0.1457, 0.7419], ["Si", 0.4666, 0.2975, 0.9457], ["Si", 0.1606, 0.1318, 0.6312], ["Si", 0.2577, 0.9925, 0.9405], ["Si", 0.2718, 0.0888, 0.8246], ["O", 0.9031, 0.1339, 0.6666], ["N", 0.531, 0.0886, 0.6173], ["O", 0.0269, 0.3892, 0.6489], ["N", 0.3852, 0.2789, 0.7095], ["Si", 0.1624, 0.7131, 0.8824], ["N", 0.3972, 0.6922, 0.7769], ["O", 0.6764, 0.1924, 0.929], ["O", 0.0034, 0.0102, 0.9505], ["N", 0.5275, 0.3227, 0.9137], ["Si", 0.9331, 0.8215, 0.6386], ["O", 0.8257, 0.1857, 0.617], ["Ba", 0.408, 0.3929, 0.8633], ["O", 0.8602, 0.596, 0.8803], ["O", 0.87, 0.6983, 0.6164], ["Si", 0.766, 0.5921, 0.8546], ["O", 0.8124, 0.254, 0.759], ["O", 0.1823, 0.1366, 0.6645], ["O", 0.7574, 0.8646, 0.8985], ["O", 0.6848, 0.1925, 0.8316], ["O", 0.4935, 0.735, 0.8811], ["O", 0.8912, 0.1292, 0.8823], ["O", 0.7353, 0.9179, 0.8475], ["O", 0.1919, 0.9783, 0.9098], ["Si", 0.5672, 0.0387, 0.9397], ["O", 0.506, 0.6845, 0.8265], ["Si", 0.0178, 0.8519, 0.8476], ["Si", 0.3799, 0.5917, 0.8031], ["O", 0.3915, 0.3839, 0.6618], ["Si", 0.7404, 0.0933, 0.678], ["N", 0.7132, 0.2144, 0.6643], ["O", 0.1751, 0.6917, 0.7357], ["O", 0.1475, 0.5223, 0.6027], ["O", 0.3261, 0.0522, 0.7394], ["N", 0.2866, 0.1595, 0.9512], ["Si", 0.9095, 0.6096, 0.9115], ["Ba", 0.0862, 0.4127, 0.7474], ["Ba", 0.9056, 0.9699, 0.758], ["O", 0.8401, 0.7738, 0.9714], ["O", 0.4984, 0.5012, 0.6149], ["O", 0.3148, 0.8163, 0.8944], ["N", 0.3068, 0.1496, 0.6161], ["O", 0.6165, 0.0086, 0.9693], ["O", 0.4079, 0.0646, 0.827], ["N", 0.2889, 0.859, 0.7802], ["N", 0.708, 0.0715, 0.7134], ["Si", 0.1382, 0.1674, 0.9415], ["O", 0.3109, 0.5464, 0.6398], ["O", 0.544, 0.9293, 0.813], ["Si", 0.1593, 0.5253, 0.6366], ["Si", 0.6802, 0.322, 0.9118], ["Si", 0.5387, 0.0466, 0.8344], ["O", 0.0388, 0.3633, 0.9137], ["O", 0.4595, 0.4462, 0.9604], ["O", 0.1688, 0.5969, 0.864]]}, "definitions": "The barrier for holes is the channel's valence edge less the insulator's, and that for electrons is the insulator's conduction edge less the channel's. By our own rule, the glass's valence edge passes over one filled level for every 20 anions, which in oxides usually puts it 0.2 to 0.7 eV under the highest, and with nitrogen can put it further. Its conduction edge passes over up to as many empty levels that are spread over fewer than ten atoms.", "run_times": ["r²SCAN and HSE06 on the channel's crystal (4 atoms): 11 s on 16 vCPUs (Intel Xeon).", "melt, quench and vibrations of the glass with PET-MAD, 6 runs (112 atoms): 2,120 to 2,787 s each on 4 vCPUs (AMD EPYC).", "r²SCAN relaxation of the glass in the DFT code, 6 runs (112 atoms): 194 to 450 s each on 16 vCPUs (Intel Xeon).", "levels of the glass in the DFT code, once with HSE06 and twice with dielectric-dependent PBE0, 6 runs (112 atoms): 291 to 710 s each on 16 vCPUs (Intel Xeon).", "melt and quench of the insulator on the channel with PET-MAD, 10 runs (304 atoms): 687 to 2,940 s each on 16 vCPUs (AMD EPYC, Intel Xeon).", "r²SCAN relaxation of the stack in the DFT code, 10 runs (394 atoms): 501 to 1,030 s each on 16 vCPUs (Intel Xeon)."]}